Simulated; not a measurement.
{"formula": "Ba2PtAu3Ge4", "space_group": "P-4m2", "property": "Bader charges", "method": {"name": "r²SCAN, with Bader's analysis of the density", "program": "our DFT code", "known_error": "In our tests on over 100 crystals, our DFT code's and VASP's mean charges of an element differed by 0.01 e in the median, and by about 0.3 e at most, in perchlorates, where our DFT code's match a calculation with all the electrons."}, "notes": ["Sites are numbered by element in the order of the structure's list, and are given only where an element's atoms differ by 0.05 e or more.", "A Bader charge is not an oxidation state: in a salt it's usually smaller, and in an alloy it also counts how the atoms share the space.", "Our own script averages the atoms' charges, and gives any maximum of the density on a bond between two like atoms of a non-metal or metalloid to those atoms.", "Electrons between the atoms, as in an electride, count as an atom's unless the density has a maximum there.", "The values leave out spin–orbit coupling."], "structure": {"cell": {"a": 4.623, "c": 10.472}, "sites": [["Ba", "2g", 0, 0.5, 0.25], ["Pt", "1a", 0, 0, 0], ["Au", "1b", 0.5, 0.5, 0], ["Au", "2g", 0, 0.5, 0.6255], ["Ge", "1c", 0.5, 0.5, 0.5], ["Ge", "1d", 0, 0, 0.5], ["Ge", "2g", 0, 0.5, 0.8851]], "relaxed_in": "r²SCAN", "starting_structure": "a calculated one from the Alexandria database"}, "values": {"mean_charges_e": {"Ba": 1.32, "Pt": -0.85, "Au": -0.81, "Ge": 0.16}, "charges_of_unlike_sites_e": {"Au1": -0.66, "Au2": -0.88, "Ge1": 0.13, "Ge2": 0.12, "Ge3": 0.19}, "mean_basin_volumes_Å3": {"Ba": 24.8, "Pt": 24.3, "Au": 25.0, "Ge": 18.7}}, "ground_state": {"method": "r²SCAN", "program": "our DFT code", "energy_above_hull_meV_per_atom": 55, "magnetic_order": "none"}, "run_times": {"this_property": ["Our DFT code, r²SCAN single point with Bader charges (10 atoms, 384 k-points): 43 s on 4 vCPUs (AMD EPYC)."]}}